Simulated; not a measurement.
{"reaction": "Ir(hfac)(C2H4)2 + NH3 → Ir(NH2)(C2H4)2 + Hhfac", "what": "Exchange of hfac in bis(ethylene)(hexafluoroacetylacetonato)iridium with NH3, in the gas", "ligands": {"hfac": "hexafluoroacetylacetonato", "C2H4": "ethylene", "NH2": "amido"}, "about": "Each species is calculated as one uncharged molecule in vacuum, in its lowest form found, whatever its form in a real solid, liquid or vapour. Molecules are chosen to fill series, and some have never been made.", "series": ["Exchange of X in Ir(C2H4)2X with NH3, in the gas"], "method": {"program": "The DFT code, in Gaussian basis sets, with all electrons and scalar relativity (X2C).", "structures": "Shapes, conformers and spins were searched with the learned potential OrbMol-v2. The lowest few of each spin were then relaxed in PBE0-D3(BJ), which also gave the harmonic vibrations. That used x2c-TZVPPall on C and H, and the energies' basis on other atoms.", "energies": "Single points on those structures, each with a search for lower electronic states, in x2c-TZVPPall (quadruple zeta from K on) with added diffuse functions, and with no counterpoise correction. Open shells are unrestricted, and so is a singlet where that lowers it. Each species has the spin that is lowest in ωB97M-V, which is the main method. ωB97M(2) is a double hybrid. Its second-order term can fail badly for a partly filled d shell, above all in the first row.", "CCSD(T)": "On restricted Hartree–Fock orbitals, in x2c-TZVPPall, plus MP2's change on going to x2c-QZVPPall with added diffuse functions. Hf to Hg instead have cc-pwCVTZ-PP and cc-pwCVQZ-PP, with core potentials. The valence is correlated, with any shells just under it, and the rest is frozen. It isn't extrapolated to a complete basis.", "thermal_terms": "An ideal gas at 1 bar, of rigid rotors with PBE0-D3(BJ)'s unscaled harmonic vibrations. The entropy of modes under about 100 cm⁻¹ is damped by Grimme's formula. Only one conformer counts, so entropies and free energies of floppy molecules are rough. All the methods share these terms, and the spin–orbit shift.", "charges_and_bond_orders": "Intrinsic charges and spin populations come from the DFT code's own form of intrinsic atomic orbitals, and bond orders are Wiberg–Mayer indices in similar orbitals.", "spin_orbit_coupling": "Its shift is that of self-consistent two-component PBE0, in a triple-zeta basis with spin–orbit core potentials on heavy atoms. A light degenerate radical has its first-order lowering instead, and a free F, Cl or Br atom has its hydride's shift plus that lowering (an atom's from the DFT code's built-in PBE atom)."}, "check_against_measurements": "This reaction counts as unchecked, as the check had too few cases like it. On 30 measured exchange enthalpies (nearly all the mean, per ligand, of replacing all of a centre's halides, methyls or hydrides with HF or water), ωB97M-V is off by a mean of 5 kJ/mol (11%), and passes the marks that were set beforehand.", "check_of_the_search": "Of 139 random reactions that were searched again, with 2.5 times the effort and other random starts, 0 of 263 species and 2 of 32 saddles came out over 4 kJ/mol lower. The largest fall in a barrier was 41 kJ/mol (13%). The reaction enthalpies moved by a mean of 0.1 kJ/mol (0.04%). That leaves out 1 whose repeat hadn't ended.", "products_less_reactants": {"enthalpy_at_298_K_kJ_per_mol": {"ωB97M-V": 183.8, "PBE0-D3(BJ)": 170.7, "r²SCAN-D4": 178.0, "ωB97M(2)": 193.1, "CCSD(T)": 184.1}, "agreement": "The 5 values agree on its sign. They span 22 kJ/mol, or 12% of ωB97M-V's.", "its_parts_kJ_per_mol": {"ωB97M-V electronic energy": 188.8, "spin–orbit shift": -1.5, "PBE0-D3(BJ) zero-point energy": 0.9, "heating to 298 K": -4.4}, "PBE0-D3(BJ)_entropy_at_298_K_J_per_mol_K": 59, "ωB97M-V_Gibbs_energy_at_1_bar_kJ_per_mol": {"298 K": 166, "500 K": 153, "700 K": 139}, "D3(BJ)_dispersion's_part_of_PBE0's_value_kJ_per_mol": 10.3}, "barrier": {"path": "One step, in the reactant's spin, in which one molecule of the co-reactant binds to the centre, and passes a hydrogen to the leaving ligand's donor atom. No other mechanism was searched, and one may be faster. Any complex of the two reactants isn't calculated here. Where a Lewis acid meets a base such as NH3 or H2O, the barrier from their complex can be higher by 100 kJ/mol or more.", "no_result": "In 32 tries the learned potential OrbMol-v2 found no saddle point that joins these reactants and products. That doesn't show that there is none."}, "species": [{"species": "Ir(hfac)(C2H4)2", "name": "bis(ethylene)(hexafluoroacetylacetonato)iridium", "formula": "C9H9F6IrO2", "spin": "singlet", "spins_tried": ["singlet", "triplet"], "starts_relaxed": {"by the learned potential": 38, "by DFT, until clearly higher": 5}, "in_PBE0-D3(BJ)": {"bonds_to_the_centre": [{"ligand": "hfac", "count": 1, "binds": "by 2 of its 2 possible donor atoms", "distances_Å": {"Ir–O": [2.048, 2.048]}, "sum_of_those_bonds'_orders": 0.7, "ligand's_intrinsic_charge_e": -0.53}, {"ligand": "C2H4", "count": 2, "binds": "by 2 of its 2 possible donor atoms", "distances_Å": {"Ir–C": [2.094, 2.094]}, "sum_of_those_bonds'_orders": 1.24, "ligand's_intrinsic_charge_e": -0.11}], "angles_degrees": {"C2H4–Ir–C2H4": [96], "C2H4–Ir–O": [86, 87, 177], "O–Ir–O": [91]}, "centre's_charge_e": {"intrinsic": 0.75, "Bader": 0.78}, "dipole_moment_D": 1.23, "highest_filled_level_eV": -6.44, "orbital_gap_eV": 3.53, "zero_point_energy_kJ_per_mol": 467.5, "entropy_at_298_K_J_per_mol_K": 574, "strongest_harmonic_infrared_bands_[cm⁻¹,km/mol]": [[1201, 469], [1227, 160], [1241, 497], [1284, 422], [1673, 322]], "atoms_Å": "Ir 0.000 0.000 0.000; F -3.900 1.736 3.195; C -2.981 2.110 2.305; F -2.179 2.998 2.892; F -3.607 2.717 1.298; C -2.156 0.927 1.776; O -1.294 1.284 0.934; C -2.433 -0.347 2.256; C -1.749 -1.485 1.844; C -2.146 -2.842 2.443; F -3.129 -2.738 3.337; F -2.555 -3.663 1.477; F -1.098 -3.400 3.047; O -0.810 -1.584 1.015; H -3.218 -0.459 2.984; C 1.179 1.681 -0.412; C 0.248 1.494 -1.447; H 0.996 2.433 0.349; H 2.226 1.447 -0.568; H -0.651 2.103 -1.480; H 0.568 1.114 -2.410; C 1.670 -1.220 -0.331; C 0.738 -1.407 -1.365; H 1.738 -1.948 0.472; H 2.582 -0.663 -0.509; H 0.091 -2.279 -1.355; H 0.923 -0.996 -2.350"}}, {"species": "NH3", "name": "ammonia", "formula": "H3N", "smiles": "N", "spin": "singlet"}, {"species": "Ir(NH2)(C2H4)2", "name": "amidobis(ethylene)iridium", "formula": "C4H10IrN", "spin": "singlet", "spins_tried": ["singlet", "triplet"], "starts_relaxed": {"by the learned potential": 38, "by DFT, until clearly higher": 4}, "in_PBE0-D3(BJ)": {"bonds_to_the_centre": [{"ligand": "NH2", "count": 1, "distances_Å": {"Ir–N": 1.912}, "bond_order": 0.84, "relaxed_force_constant_N_per_m": 368, "ligand's_intrinsic_charge_e": -0.34}, {"ligand": "C2H4", "count": 1, "binds": "by 2 of its 2 possible donor atoms", "distances_Å": {"Ir–C": [2.078, 2.13]}, "sum_of_those_bonds'_orders": 1.13, "ligand's_intrinsic_charge_e": -0.33}, {"ligand": "C2H4", "count": 1, "binds": "by 2 of its 2 possible donor atoms", "distances_Å": {"Ir–C": [2.045, 2.08]}, "sum_of_those_bonds'_orders": 1.45, "ligand's_intrinsic_charge_e": -0.08}], "angles_degrees": {"C2H4–Ir–C2H4": [101], "C2H4–Ir–N": [99, 159]}, "centre's_charge_e": {"intrinsic": 0.75, "Bader": 0.67}, "dipole_moment_D": 0.98, "highest_filled_level_eV": -6.07, "orbital_gap_eV": 4.45, "zero_point_energy_kJ_per_mol": 354.1, "entropy_at_298_K_J_per_mol_K": 378, "strongest_harmonic_infrared_bands_[cm⁻¹,km/mol]": [[501, 20], [648, 71], [668, 89], [1234, 52], [3102, 26]], "atoms_Å": "Ir 0.000 0.000 0.000; N 1.134 0.053 1.538; H 1.475 -0.757 2.043; H 1.202 0.866 2.138; C 0.136 0.231 -2.061; C -1.236 0.141 -1.729; H 0.559 1.211 -2.288; H 0.652 -0.594 -2.542; H -1.778 -0.772 -1.956; H -1.851 1.035 -1.736; C -1.770 -0.718 0.824; C -0.873 -1.783 0.493; H -1.843 -0.411 1.864; H -2.676 -0.561 0.255; H -1.075 -2.412 -0.369; H -0.337 -2.294 1.289"}}, {"species": "Hhfac", "name": "hexafluoroacetylacetone (enol)", "formula": "C5H2F6O2", "smiles": "O=C(/C=C(\\O)C(F)(F)F)C(F)(F)F", "spin": "singlet"}], "run_times": ["search over shapes, conformers and spins, with the learned potential OrbMol-v2, 4 runs (4 to 27 atoms): 11 to 294 s each on 4 vCPUs (AMD EPYC, Intel Xeon).", "PBE0-D3(BJ) relaxations and vibrations, in the DFT code (27 atoms): 994 s on 16 vCPUs (AMD EPYC).", "single points in four functionals, with PBE0's charges and bond orders, in the DFT code (27 atoms): 345 s on 16 vCPUs (AMD EPYC).", "PBE0-D3(BJ) relaxations and vibrations, in the DFT code (4 atoms): 7 s on 4 vCPUs (AMD EPYC).", "single points in four functionals, with PBE0's charges and bond orders, in the DFT code (4 atoms): 15 s on 4 vCPUs (AMD EPYC).", "PBE0-D3(BJ) relaxations and vibrations, in the DFT code, 2 runs (15 to 16 atoms): 81 to 595 s each on 8 vCPUs (AMD EPYC).", "single points in four functionals, with PBE0's charges and bond orders, in the DFT code, 2 runs (15 to 16 atoms): 58 to 319 s each on 8 vCPUs (AMD EPYC).", "PBE0 single points without and with spin–orbit coupling, in the DFT code (27 atoms): 18 s on 16 vCPUs (AMD EPYC).", "CCSD(T) in a triple-zeta basis, and MP2 in a quadruple-zeta one, in the DFT code (27 atoms): 122 s on one H200.", "PBE0 single points without and with spin–orbit coupling, in the DFT code, 2 runs (4 to 16 atoms): 3 to 17 s each on 4 vCPUs (AMD EPYC).", "CCSD(T) in a triple-zeta basis, and MP2 in a quadruple-zeta one, in the DFT code (4 atoms): 3 s on 4 vCPUs (AMD EPYC).", "CCSD(T) in a triple-zeta basis, and MP2 in a quadruple-zeta one, in the DFT code, 2 runs (15 to 16 atoms): 243 to 618 s each on 16 vCPUs (AMD EPYC).", "PBE0 single points without and with spin–orbit coupling, in the DFT code (15 atoms): 8 s on 8 vCPUs (AMD EPYC).", "search for the saddle point, with the learned potential OrbMol-v2 (31 atoms): 1,164 s on 4 vCPUs (AMD EPYC)."]}